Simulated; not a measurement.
{"formula": "Na(H3PO4)(H2PO4)", "space_group": "P2_1/c", "property": "surface energy and band edges", "of": {"face": "(1 0 0)", "terminations": ["H, with H at 0.18 Å and O at 0.35 Å beneath it as cut", "Na, with O at 0.32 Å beneath it as cut"]}, "method": {"name": "r²SCAN on a slab, with HSE06 for the band edges that are marked so", "program": "dft", "known_error": "In our tests on ten faces, ionisation energies were on average 0.4 eV off in HSE06 and 0.8 in r²SCAN, and up to 1.1 and 1.7 too low (MgO), and seven faces' affinities 0.3 and 0.4 eV off on average, and up to 0.9 and 1.2; the surface energy is untested."}, "notes": ["The band edges are the crystal's own, and leave out the face's states in the gap, which either side may hold.", "The slab's two sides differ, so its energy and stress are their means, and any pair of numbers is in the order of the terminations.", "The slab is bare and stoichiometric. A learned potential (PET-OMat) chose its cut and starting positions, from which r²SCAN relaxed it, with its middle held. A reconstruction may have been missed.", "The remaining notes are on the crystal's structure and ground state.", "The gap in r²SCAN is typically 20 to 30% too narrow, by our tests."], "caution": "Some of these results are doubtful; see the notes after them.", "structure": {"cell": {"a": 8.479, "b": 7.79, "c": 10.399, "beta": 90.66}, "sites": [["Na", "4e", 0.2209, 0.0878, 0.1635], ["H", "4e", 0.0411, 0.598, 0.8998], ["H", "4e", 0.1697, 0.7073, 0.1904], ["H", "4e", 0.1915, 0.0377, 0.8595], ["H", "4e", 0.4366, 0.1546, 0.5206], ["H", "4e", 0.4745, 0.6683, 0.6655], ["P", "4e", 0.0392, 0.2413, 0.43], ["P", "4e", 0.4143, 0.5068, 0.1921], ["O", "4e", 0.0034, 0.2138, 0.5758], ["O", "4e", 0.106, 0.0859, 0.3658], ["O", "4e", 0.1136, 0.696, 0.6422], ["O", "4e", 0.1505, 0.1014, 0.9403], ["O", "4e", 0.259, 0.5561, 0.2533], ["O", "4e", 0.3842, 0.1576, 0.6074], ["O", "4e", 0.463, 0.547, 0.7008], ["O", "4e", 0.4864, 0.65, 0.1145]], "relaxed_in": "r²SCAN", "starting_structure": "a measured one, of the deuterated compound, from the Crystallography Open Database", "slab": {"atoms": 192, "thickness_A": 25.4, "surface_cell": {"a": 7.79, "b": 10.4, "gamma": 90.0}}}, "values": {"mean_surface_energy_J_per_m2": 0.27, "ionisation_energy_eV": [8.36, 7.73], "electron_affinity_eV": [1.95, 1.32], "ionisation_energy_hse06_eV": [9.21, 8.59], "electron_affinity_hse06_eV": [1.64, 1.03], "filled_surface_states_above_valence_top_eV": 0.48, "mean_tensile_surface_stress_averaged_over_directions_N_per_m": 0.1, "outer_atoms_move_out_from_slab_middle_A": [{"H": -0.39}, {"Na": -0.9}]}, "ground_state": {"method": "r²SCAN", "program": "dft", "energy_above_hull_meV_per_atom": 0, "magnetic_order": "none"}, "notes_on_the_results": {"notes": ["Relaxing moves H atoms by up to 2.2 Å, so the values are of a face that has rearranged, and may no longer end as it was cut.", "The gap is wider than any in our tests, so the band edges may be off by more than in those.", "The cut breaks 9.9 Na–O (2.33 to 2.57 Å) bonds per nm², besides 2.5 H–O (1.45 Å) contacts and 2.5 H···O (1.54 Å) hydrogen bonds, for the two new faces together."]}, "run_times": {"this_property": ["The learned potential PET-OMat, first guess at the structure, which DFT may not use (64 atoms): 15 s on 4 vCPUs (Intel Xeon).", "The learned potential PET-OMat, screening and relaxations of candidate slabs, 4 runs: from 8.6 min (at most 128 atoms, 1 face) to 29 min (at most 200 atoms, 6 faces) on 16 vCPUs (AMD EPYC), summing to 77 min.", "r²SCAN relaxation in a fixed cell, 6 runs (cell with vacuum): from 41 s (64 atoms, 6 k-points, 10 steps) to 2.8 min (192 atoms, 6 k-points, 9 steps) on 16 vCPUs, summing to 9.1 min.", "r²SCAN single point, 13 runs: from 8 s (64 atoms, 18 k-points) to 2.4 min (192 atoms, 6 k-points, cell with vacuum) on 16 vCPUs, summing to 10 min.", "r²SCAN single point with band energies, 4 runs: from 7 s (64 atoms, 12 k-points, bands at 1 k-point) to 5.0 min (320 atoms, 6 k-points, bands at 10 k-points, cell with vacuum) on 16 vCPUs, summing to 7.6 min.", "r²SCAN single point with band energies (64 atoms, 8 k-points, bands at 1 k-point): 37 s on 4 vCPUs (Intel Xeon).", "HSE06 single point, 4 runs: from 20 s (64 atoms, 8 k-points) to 2.9 min (192 atoms, 2 k-points, cell with vacuum) on 16 vCPUs, summing to 6.0 min.", "Together these used 29 vCPU-hours.", "These runs were for 3 cuts of its faces together."]}}